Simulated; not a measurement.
{"formula": "Ba2Co(OH)6", "space_group": "P2_1/c", "property": "Bader charges", "method": {"name": "r²SCAN+U (U = 2.3 eV on Co), with Bader's analysis of the density", "program": "our DFT code", "known_error": "In our tests on over 100 crystals, our DFT code's and VASP's mean charges of an element differed by 0.01 e in the median, and by about 0.3 e at most, in perchlorates, where our DFT code's match a calculation with all the electrons."}, "notes": ["A Bader charge is not an oxidation state: in a salt it's usually smaller, and in an alloy it also counts how the atoms share the space.", "Our own script averages the atoms' charges, and gives any maximum of the density on a bond between two like atoms of a non-metal or metalloid to those atoms.", "The remaining notes are on the crystal's structure and ground state.", "In our tests on oxides, the gap in r²SCAN with a U missed measured ones by 0.5 eV on average, and was about as often too wide as too narrow.", "r²SCAN+U can choose the wrong magnetic order, or give one to a crystal that really has none."], "structure": {"cell": {"a": 5.984, "b": 6.295, "c": 10.349, "beta": 124.94}, "sites": [["Ba", "4e", 0.2694, 0.0602, 0.7474], ["Co", "2a", 0, 0, 0], ["O", "4e", 0.1645, 0.0137, 0.2433], ["O", "4e", 0.2184, 0.7263, 0.0352], ["O", "4e", 0.3499, 0.2111, 0.0425], ["H", "4e", 0.2739, 0.1733, 0.4675], ["H", "4e", 0.3217, 0.5753, 0.8114], ["H", "4e", 0.3106, 0.7219, 0.9832]], "relaxed_in": "r²SCAN+U (U = 2.3 eV on Co)", "starting_structure": "a measured one from the Crystallography Open Database"}, "values": {"mean_charges_e": {"Ba": 1.63, "Co": 1.4, "O": -1.31, "H": 0.54}, "mean_basin_volumes_Å3": {"Ba": 22.9, "Co": 9.7, "O": 15.0, "H": 2.4}}, "ground_state": {"method": "r²SCAN+U", "program": "our DFT code", "energy_above_hull_meV_per_atom": 0, "magnetic_order": "antiferromagnetic"}, "run_times": {"this_property": ["Our DFT code, r²SCAN+U single point with Bader charges (30 atoms, 120 k-points, spin-polarised): 66 s on 16 vCPUs (AMD EPYC)."]}}